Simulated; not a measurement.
{"formula": "Sc2MgHf", "space_group": "R-3m", "property": "optical response and colour of a metal", "method": {"name": "r²SCAN", "program": "dft", "known_error": "In our tests on 21 metals, its reflectance near 633 nm missed the measured one by 4 percentage points in the median, but by 19 to 28 in copper, TiN and AuAl₂, and in an earlier test by 38 in VN."}, "notes": ["The spectrum is that of independent particles, without local fields or spin–orbit coupling. The free electrons' damping isn't calculated, but taken as 0.1 eV. The transitions between bands are smeared by 0.1 eV, and their lifetimes, which would smooth peaks and dips, are left out.", "A reflectance is a flat surface's at normal incidence, and the colour is that of its mirror reflection in daylight. They and ε are means over polarisations. The film is free-standing and has that mean ε, and the sunlight is AM1.5G. The sphere is far smaller than the wavelength, and a value for a range is a mean over photon energy.", "These are the figures of the magnetic order that is given, and can change much with that order. The plasma energy and colour can be far off if the moments are false.", "The lowest plasmon is taken as the first energy at which ε₁ rises through zero with an ε₂ under 2, or under 5 if that zero is sharp. The strongest peak of energy loss can lie far higher. Over 8 eV ε₁ often grazes zero, so the plasmon can be many eV wide, and another zero could have counted. Its energy hasn't been tested against measurement."], "caution": "The crystal's structure or ground state is in some doubt; see the notes after the results.", "values": {"unscreened_plasma_energy_of_free_electrons_eV": 2.23, "least_unscreened_plasma_energy_over_polarisations_eV": 0.61, "polarisation_of_plasmon_and_onset": "across c", "lowest_plasmon_eV": 13.5, "interband_onset_eV": null, "reflectance_percent": {"450 nm": 57, "550 nm": 55, "633 nm": 58, "650 nm": 58}, "permittivity_at_633_nm": {"ε1": -4.9, "ε2": 19}, "interband_ε2": {"0.5 eV": 65, "0.75 eV": 50, "1 eV": 51, "1.25 eV": 33, "1.5 eV": 26, "2 eV": 18, "3 eV": 10, "5 eV": 5.4}, "plasmonic_quality_−ε1/ε2_at_633_nm": 0.26, "colour_CIELAB": {"L*": 80, "a*": 2, "b*": -1, "C*": 2}, "sunlight_absorbed_by_an_opaque_piece_percent": 39, "daylight_through_a_10_nm_film_percent": 26, "width_of_hyperbolic_range_eV": 0.0, "absorption_of_a_small_sphere_in_water_um2_per_um3": {"400 to 700 nm": 19, "700 to 1350 nm": 5.0}, "mean_interband_ε2_from_800_to_2500_nm": 43}, "structure": {"cell": {"a": 3.226, "c": 31.546}, "sites": [["Sc", "6c", 0, 0, 0.2473], ["Mg", "3a", 0, 0, 0], ["Hf", "3b", 0, 0, 0.5]], "relaxed_in": "r²SCAN", "starting_structure": "a calculated one from the Alexandria database"}, "ground_state": {"method": "r²SCAN", "program": "dft", "energy_above_hull_meV_per_atom": 49, "magnetic_order": "antiferromagnetic", "kind_of_order_is_decided_in_this_method": false}, "notes_on_the_results": {"notes": ["The free electrons' plasma energy is 2.23 eV (2.7 across c and 0.6 along c). The plasmon is given for light polarised across c, where the crystal conducts best. With the transitions between bands, the lowest plasmon lies at 13.50 eV, where that polarisation's ε₁ rises through zero and ε₂, with the free electrons' part, is 0.45.", "For light polarised across c, the ε₂ of the transitions between bands is already over 1 at 0.3 eV, the lowest energy that is looked at, so no onset is given. A clear window, in which it stays under 1 just above the plasmon, is looked for only where the plasmon lies under 5 eV.", "At 633 nm, depending on the polarisation, it reflects 56% across c and 62% along c, a contrast of 6 points.", "The absorption of a small sphere of it in water has no strong, clear peak between 0.5 and 5 eV, but rises to 88 μm² per μm³ by 5 eV. The sphere's plasmon needs ε₁ near −3.5 and a small ε₂.", "From 0.3 eV, the lowest energy that is looked at, to 1.06 eV, ε₁ is negative for one polarisation and positive for another. But to count as hyperbolic it has to be larger in size than ε₂ in both, and no such range is 0.05 eV wide. Within that stretch it comes nearest at 0.60 eV, where ε is −13 + 67i across c and 32 + 31i along c.", "The remaining notes are on the crystal's structure and ground state.", "Another structure of this formula, one from OQMD in space group P4/mmm, lies 44 meV per atom below the crystal.", "The magnetic order is undecided, since the lowest states are too close to rank with confidence. DFT often gives a metal weak moments that the real one lacks, so this one's may not be real."]}, "run_times": {"this_property": ["r²SCAN single point with independent-particle optics (8 atoms, 1,323 k-points, 144 bands, k·p interpolation between the k-points, spin-polarised): 5.0 min on 16 vCPUs (Intel Xeon)."]}}